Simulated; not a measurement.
{"fragment": "cyclo[CH2CHCHCHCHCH]", "formula": "C6H7", "face": "W(110)", "about": "Part of a network of reactions for the thermal atomic layer deposition of W on itself. The slab was cut from the crystal at rev-vdW-DF2's lattice (a = 3.172 Å), and is 6.7 Å thick, with its lowest 50% of atoms held. In rev-vdW-DF2's tests of this slab with Cl, CO and an adatom, a finer k-mesh than the energies' moved an energy of adsorption by up to 0.04 eV (2.1%), a wider cell (where the site was the same) by 0.010 eV (0.5%), and more held layers by 0.02 eV (0.8%), where the percentages are of those energies' mean size.", "method": "Plane-wave PAW DFT. rev-vdW-DF2 made the structures and vibrations, from starts that learned potentials proposed, and r²SCAN+rVV10, optB88-vdW and RPBE are single points on those structures. optB88-vdW is close kin to rev-vdW-DF2, so their agreement shows little, and RPBE has no dispersion, so it binds large fragments too weakly. A star marks what is adsorbed. Each fragment is alone in its cell on a clean face, where a film that grows is crowded and rough. Energies are electronic, with no zero-point energy unless they say so. The slab is W64, with its lowest 32 atoms held, in a cell of 1.14 nm² by 25 Å, with a dipole correction. Its k-mesh is 3×3 for structures and 3×3 for energies, which are extrapolated from a Gaussian smearing of 0.2 eV. Each energy had a search for lower electronic states. rev-vdW-DF2's also tested for a magnet, and the other methods have spin only where it found one. Free molecules and solids were relaxed in rev-vdW-DF2 too, in cells and meshes of their own, and each method has one cutoff for them and the slab. Atoms count as bonded within 1.22 times the sum of their covalent radii plus 0.1 Å, and hollows of different stacking aren't told apart. Wavenumbers are with the slab held still, so by the reduced mass the stretch of a bond to one of its atoms is too low, by up to about half where that atom is much the lighter.", "search": "The learned potential PET-MAD relaxed 112 starts, which were made by docking it at random sites. It then tried 96 changes to the lowest. Another learned potential relaxed 144 more starts. DFT relaxed 5 of the proposed structures.", "known_errors": ["Against 9 binding energies of H, O and small molecules on Ru, Rh and Ir, derived from measurements, the mean absolute error was 0.33 eV (29% of the mean size) in rev-vdW-DF2, 0.49 (43%) in r²SCAN+rVV10, 0.33 (29%) in optB88-vdW and 0.29 (25%) in RPBE. In rev-vdW-DF2, all of them were too strong. RPBE's error is mostly that of NH₃ and two alkanes, which it binds too weakly or not at all. In rev-vdW-DF2, 7 differences between them of over 0.2 eV (0.61 on average) were 25% off, and 100% had the right sign. So rev-vdW-DF2 missed our pass mark (0.2 eV and 25%, with differences under 50% off and 85% right in sign). Trends between faces are barely tested. No measured case had a halogen, a precursor or a large ligand, or was on Mo or a compound.", "A random 75 early fragments were searched again, about three times as hard and from another seed. In rev-vdW-DF2 that found a state over 0.1 eV lower (3% of a mean formation energy) in 6 of them, by at most 0.8 eV. The larger ones among them had had about 50 to 65 starts on PET-MAD, where later ones have 112."], "first_starts_that_became_something_else_on_PET-MAD": {"cyclo[CCHCH2CHCHCH]* + H*": 7, "cyclo[CCH2CHCHCHCH]* + H*": 3, "cyclo[CCHCHCH2CHCH]* + H*": 3, "cyclo[CH(C)CH2CHCHCH]* + H*": 1, "others": 2}, "formation_energy_eV": {"reaction": "6 CH4(g) → cyclo[CH2CHCHCHCHCH]* + 8.5 H2(g)", "rev-vdW-DF2": 3.94, "r²SCAN+rVV10": 4.34, "optB88-vdW": 4.17, "RPBE": 6.25, "range": "2.31 eV, 49% of their mean size (0.40 eV without RPBE)", "signs": "agree"}, "in_rev-vdW-DF2": {"bonded": "C to 2 W (×3); C to 1 W (×3); H to 1 W", "bonds_to_the_slab_Å": {"C1–W(s)": [2.55, 2.69], "C3–W(s)": [2.18], "C5–W(s)": [2.42, 2.46], "C7–W(s)": [2.38], "H9–W(s)": [2.04], "C10–W(s)": [2.42, 2.5], "C12–W(s)": [2.2]}, "own_bonds_Å": {"C1–C3": 1.46, "C3–C5": 1.48, "C5–C7": 1.51, "C7–H9": 1.17, "C7–C10": 1.52, "C1–C12": 1.44, "C10–C12": 1.47}, "bader_charge_e": -1.09, "bader_charges_e": {"C1": -0.17, "C3": -0.22, "C5": -0.29, "C7": -0.09, "C10": -0.33, "C12": -0.21}, "work_function_eV": {"clean": 5.02, "with_it": 4.1}, "d_band_centre_of_the_bonded_atoms_when_clean_eV": 0.0, "largest_move_of_a_slab_atom_Å": 0.14, "wavenumbers_cm-1": "89 149 163 218 291 308 317 502 523 530 586 671 695 782 802 852 877 891 919 951 1009 1034 1046 1060 1095 1185 1227 1282 1297 1329 1371 1528 2199 2774 2889 2943 2999 3065 3077", "poses_and_their_eV_above_it_on_the_structures_mesh": [["C to 2 W (×3); C to 1 W (×3); H to 1 W", 0.0], ["C to 1 W (×3); C to 2 W (×2)", 0.04], ["C to 2 W (×3); C to 1 W (×3); H to 1 W", 0.06], ["C to 1 W (×3); C to 3 W; C to 2 W", 0.07], ["C to 2 W (×3); C to 1 W (×2)", 0.17]], "structure_Å": "C1 0.00 0.00 2.27; H2 -0.96 -0.41 2.60; C3 0.11 1.45 2.30; H4 -0.61 2.02 2.89; C5 1.45 2.03 2.06; H6 1.55 3.05 2.45; C7 2.64 1.15 2.38; H8 2.95 1.25 3.44; H9 3.62 1.57 1.90; C10 2.44 -0.30 1.96; H11 3.29 -0.95 2.27; C12 1.13 -0.88 2.30; H13 1.06 -1.85 2.79; W(s) 0.92 -1.01 0.11; W(s) -0.02 1.62 0.13; W(s) 2.75 1.64 0.06; W(s) 3.67 -1.03 0.00"}, "run_times": ["a search for a fragment's poses with the learned potential PET-MAD (77 atoms): 422 s on 16 vCPUs (AMD EPYC).", "relaxations with a learned potential, and not DFT (77 atoms): 15 s on one shared H100.", "rev-vdW-DF2 relaxation of a slab, 6 runs (64 to 77 atoms): 78 to 381 s each on 16 vCPUs (AMD EPYC, Intel Xeon).", "rev-vdW-DF2 single point on a slab, with a search for lower electronic states, 4 runs (64 to 77 atoms): 122 to 848 s each on 16 vCPUs (AMD EPYC, Intel Xeon).", "r²SCAN+rVV10 single point on a slab, with a search for lower electronic states, 2 runs (64 to 77 atoms): 151 to 157 s each on 16 vCPUs (AMD EPYC).", "optB88-vdW single point on a slab, with a search for lower electronic states, 2 runs (64 to 77 atoms): 45 to 94 s each on 16 vCPUs (AMD EPYC, Intel Xeon).", "RPBE single point on a slab, with a search for lower electronic states, 2 runs (64 to 77 atoms): 29 to 44 s each on 16 vCPUs (AMD EPYC, Intel Xeon).", "rev-vdW-DF2 force constants of an adsorbate by finite differences in the DFT code, 3 runs (77 atoms): 787 to 1,840 s each on 16 vCPUs (AMD EPYC, Intel Xeon)."]}